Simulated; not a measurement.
{"molecule": "POCl", "what": "The cross section and rate for the ionisation of chlorooxophosphorus by electrons, with its polarisability, in the gas", "formula": "ClOP", "about": "Each species is calculated as one molecule in vacuum, in its lowest form found. Molecules are chosen to fill series, and some have never been made.", "series": ["The ions of MOCl, in the gas", "The ions of P(O)X, in the gas", "The ions of POₙCl, in the gas", "The ions of POClₙ, in the gas"], "method": {"structure": "The lowest form found of the neutral, a singlet, from starts that the learned potential OrbMol-v2 proposed. It was relaxed in ωB97X-D3(BJ), in PySCF.", "cross_section": "The binary-encounter-Bethe (BEB) model of Kim and Rudd (Phys. Rev. A 50, 3954), a formula with no fitted constant, on the binding and kinetic energies of Hartree–Fock orbitals from PySCF 2.15.1. Those are in def2-TZVP. The level with the largest share (91%) of the orbital that ωB97X-D3(BJ)'s ion lacks is moved to ωB97M-V's vertical ionisation energy, as is any that lies above that, and the others keep Hartree–Fock's energies, which are often too deep. The rates depend strongly on those levels, so they're rougher than the peak. It's the total over all the ions that a collision gives, but leaves out excitation followed by autoionisation. Orbitals of like energies are listed together. Atoms beyond Ne have that basis uncontracted, and SBKJC core potentials, after Huo and Kim (Chem. Phys. Lett. 319, 576). Ionisation from those cores is left out.", "on_G₀W₀'s_levels": "The same sum, on ωB97X-D3(BJ)'s orbitals in that basis, with their binding energies from PySCF's G₀W₀ (density-fitted, by analytic continuation), and with no level moved. Each estimates a band of the photoelectron spectrum, without spin–orbit coupling, though beyond about 20 eV a real band often breaks up into satellites. Levels that DFT puts deeper than 40 eV only keep DFT's energies, and are marked so. A level's make-up is Löwdin's, in the free atoms' orbitals.", "dipole_and_polarisability": "ωB97M-V without its VV10 term, in PySCF, with all electrons in x2c-TZVPPall and diffuse functions. The polarisability is the electronic part alone, from the dipole in small static fields."}, "checks_against_measurements": ["On 13 measured peak cross sections of main-group molecules (etchants, CO2 and halides of Si, Ga, Ge and Sn), BEB on Hartree–Fock's levels is off by a mean of 1.54 Å² (20.6%), and it misses the limits that were set beforehand (20% in values, 50% in their differences, and 85% of those with the right sign). Its mean signed error is -9.8%, and its largest is 3.71 Å². Its differences between related molecules are 38% off, and 10 of the 11 that are clearly not zero have the right sign. On those 13, BEB on G₀W₀'s levels is off by 22.7%, and misses the limits too. On 7 more (alcohols, oxides of nitrogen and C2H2), which are too few to judge, the two are off by 12.5% and 20.6%, or 16.1% and 19.5% with a rough value for SiMe4.", "The rates, and the cross sections away from the peak, aren't checked.", "On 240 measured photoelectron bands up to 20 eV, of 50 small closed-shell molecules with no metal (matched in order), G₀W₀ is off by a mean of 0.24 eV (1.6%) and at most 1.0 eV, which passes the limit of 3% that was set beforehand. On 58 measured first bands of closed shells, many with heavy atoms, G₀W₀ is off by a mean of 0.15 eV (1.3%) and at most 0.5 eV, which passes the limit of 3% that was set beforehand. Radicals' aren't checked.", "On 16 measured polarisabilities (of hydrides, halides, three metallocenes and OsO4), ωB97M-V is off by a mean of 0.31 Å³ (3.6%), which passes the limit of 6% that was set beforehand, as do its trends. It had no case like this one, so this counts as unchecked."], "vertical_ionisation_energy_eV": {"ωB97M-V": 11.23, "PBE0-D3(BJ)": 11.13, "r²SCAN-D4": 11.02, "B2GP-PLYP-D3(BJ)": 11.36, "CCSD(T)": 11.27}, "Hartree–Fock_orbitals_[binding_eV,kinetic_eV,electrons]": [[11.8, 32.3, 2, "moved to the ionisation energy"], [13.2, 31.5, 4], [15.2, 37.3, 2], [15.9, 41.7, 2], [16.9, 43.2, 2], [20.8, 33.0, 2], [30.8, 15.6, 2], [37.3, 67.6, 2], [560.2, 794.6, 2]], "BEB_cross_section_Å²": {"12 eV": 0.0761, "15 eV": 0.625, "20 eV": 2.14, "30 eV": 4.46, "50 eV": 6.47, "70 eV": 6.98, "100 eV": 6.88, "200 eV": 5.53, "500 eV": 3.27, "1000 eV": 1.98}, "its_peak": {"eV": 78, "Å²": 7.01}, "BEB_rate_coefficient_for_Maxwellian_electrons_m³_per_s": {"kT = 2 eV": {"value": 8.8e-17, "with_the_methods'_highest_and_lowest_ionisation_energies": [8.4e-17, 9.6e-17]}, "kT = 3 eV": {"value": 9.3e-16, "with_the_methods'_highest_and_lowest_ionisation_energies": [9e-16, 9.8e-16]}, "kT = 5 eV": {"value": 7.4e-15, "with_the_methods'_highest_and_lowest_ionisation_energies": [7.2e-15, 7.6e-15]}, "kT = 10 eV": {"value": 4.3e-14, "with_the_methods'_highest_and_lowest_ionisation_energies": [4.3e-14, 4.4e-14]}}, "on_G₀W₀'s_levels": {"G₀W₀_levels_[binding_eV,kinetic_eV,electrons,make-up]": [[11.3, 38.4, 2, "35% O 2p, 28% Cl 3p"], [12.5, 33.2, 4, "74% Cl 3p, 22% O 2p"], [14.4, 39.0, 4, "49% O 2p, 25% P 3p"], [15.4, 42.9, 2, "47% O 2p, 28% Cl 3p"], [18.9, 29.7, 2, "38% P 3s, 21% Cl 3p"], [26.0, 16.6, 2, "80% Cl 3s"], [31.7, 66.5, 2, "67% O 2s"], [523.6, 793.8, 2, "100% O 1s", "DFT's"]], "BEB_cross_section_Å²": {"12 eV": 0.0604, "15 eV": 0.774, "20 eV": 2.54, "30 eV": 5.08, "50 eV": 7.24, "70 eV": 7.74, "100 eV": 7.58, "200 eV": 6.05, "500 eV": 3.56, "1000 eV": 2.15}, "its_peak": {"eV": 76, "Å²": 7.76}, "BEB_rate_coefficient_for_Maxwellian_electrons_m³_per_s": {"kT = 2 eV": 1.1e-16, "kT = 3 eV": 1.1e-15, "kT = 5 eV": 8.6e-15, "kT = 10 eV": 5e-14}, "agreement": "Its first level, at 11.30 eV, is 1% above ωB97M-V's vertical ionisation energy. Its peak is 11% above that on Hartree–Fock's levels, and its rate at kT = 3 eV is 19% above theirs."}, "in_ωB97M-V": {"dipole_moment_D": 1.97, "mean_polarisability_Å³": 6.14}, "atoms_in_ωB97X-D3(BJ)_Å": "P 0.000 0.000 0.000; O 0.807 0.230 -1.193; Cl 0.992 -1.283 1.264", "run_times": ["ωB97X-D3(BJ) relaxations of a neutral species, with its vibrations, and its single points in four functionals and with spin–orbit coupling, and its ions at that structure, its Hartree–Fock orbitals and its dipole in small fields, in PySCF (3 atoms): 104 s on 4 vCPUs (AMD EPYC).", "ωB97X-D3(BJ) single points of a neutral and its cation, with the neutral's Hartree–Fock orbitals and G0W0 levels, in PySCF (3 atoms): 15 s on 4 vCPUs (AMD EPYC)."]}